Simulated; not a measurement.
{"formula": "NaTlBe2F6", "space_group": "C2/c", "property": "band gap", "method": {"name": "HSE06, without phonons or spin–orbit coupling, but for the values that name the coupling", "program": "dft", "known_error": "In our tests on ten halides of Tl or Pb, HSE06 without spin–orbit coupling missed the measured gap by 0.3 eV on average, either way."}, "notes": ["HSE06's band edges were sought on its k-mesh, at points where the ground state's bands lie at or near their edges, and where its own levels pointed to a narrower gap. So a place that symmetry doesn't fix is usually taken from those bands, and is only rough.", "The change that spin–orbit coupling makes to the gap is from HSE06 made self-consistent with it.", "In our tests on five halides of Tl or Pb, HSE06's gap with the coupling was 0.4 to 1.0 eV narrower than the measured one.", "Coordinates of k are in the reciprocal axes of the conventional cell."], "values": {"band_gap_eV": 6.54, "gap_type": "indirect", "valence_top_at": "near k = (0.65, 0.01, 0.44)", "conduction_bottom_at": "zone-boundary point k = (0, 1, 0)", "least_direct_gap_eV": 6.79, "least_direct_gap_at": "zone-boundary point k = (0, 1, 0)", "band_gap_with_spin_orbit_eV": 6.26, "least_direct_gap_with_spin_orbit_eV": 6.51}, "structure": {"cell": {"a": 10.044, "b": 10.127, "c": 5.178, "beta": 99.46}, "sites": [["Na", "4e", 0, 0.1053, 0.25], ["Tl", "4e", 0, 0.6942, 0.25], ["Be", "8f", 0.2213, 0.419, 0.2981], ["F", "8f", 0.1256, 0.0744, 0.6524], ["F", "8f", 0.154, 0.2854, 0.2551], ["F", "8f", 0.1694, 0.4928, 0.5388]], "relaxed_in": "r²SCAN", "starting_structure": "a calculated one from the Alexandria database"}, "ground_state": {"method": "r²SCAN", "program": "dft", "energy_above_hull_meV_per_atom": 17, "band_gap_eV": 5.76, "band_gap_with_spin_orbit_eV": 5.46, "magnetic_order": "none"}, "run_times": {"this_property": ["HSE06 single point with band energies, 2 runs (20 atoms): 15 s (16 k-points, bands at 2 k-points) and 38 s (24 k-points, bands at 5 k-points) on 16 vCPUs (Intel Xeon).", "HSE06+SOC single point with band energies (20 atoms, 16 k-points, bands at 2 k-points): 2.0 min on 16 vCPUs (Intel Xeon).", "Together these used 46 vCPU-minutes."]}}